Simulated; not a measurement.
{"material": "amorphous Bi₆₉Te₃₁ oxide", "family": "optical oxide films and glasses", "design": {"base": "Bi", "second": "Te", "second_percent": 31, "third": null, "third_percent": 0, "fourth": null, "fourth_percent": 0}, "nominal_atomic_percent": {"Bi": 25.99, "O": 62.34, "Te": 11.68}, "method": "One cell of this glass, which learned potentials quenched from the melt and DFT then relaxed. One cell's values scatter about the glass's. Springs kept the hot anions from pairing. So fast a quench leaves more disorder than a real glass has, and the composition may really crystallise or unmix. VASP then calculated the cells in r²SCAN+rVV10 at one k-point, without spin. A cell counts as relaxed if no force is over 0.15 eV/Å. A learned potential proposes how the ions follow a strain or a field, and directions in which it slides are pinned. That can leave one cell's modulus a fifth too high. The moduli are Voigt's averages, an upper bound. Neighbours are counted within 1.32 times the cation's usual distance to its three nearest anions, and their means are over the cations. The mean bond length averages each kind of bond's median. The formation energy is from the elements' crystals and molecules, whose runs had their own cutoff and k-meshes, with no correction. The electrons' responses are plain r²SCAN's. ε∞ and the Born charges are from our DFT code, by perturbation theory on a 3×3×3 mesh, and the ions' part of κ from its r²SCAN+rVV10 forces at one k-point. For the charges and the ions' part, our DFT code first relaxed each cell's atoms and volume again, in r²SCAN+rVV10. ε∞, the other values and any relaxed structure shown are of the cells as VASP had relaxed them. The spectrum is VASP's, of independent electrons on a 2×2×2 mesh, with the empty bands raised by HSE06's shift. Tauc's line is fitted where α is 30,000 to 200,000 per cm, and no gap is given where it ends well below the cells' lowest transitions. The index is at 633 nm, from our DFT code's ε∞, with that spectrum's dispersion.", "check_against_measurements": {"summary": "Against measurements on dense films and bulk glasses of oxides and oxynitrides, this method's mean error, and its root-mean-square error in a change, were: density 1% low and 5% (45 cases); Young's modulus 18% low and 21% (29 cases); index 1% high and 3% (34 cases); dielectric constant κ 3% low and 37% (76 cases); Tauc gap 13% low and 23% (31 cases, and 1 with no value). Over amorphous materials of all sorts, they were 1% high and 2% for 50 bond lengths, and 1% high and 13% for 53 coordination numbers. No formation energy or thermal conductivity was compared. Those cases had ε∞, the Born charges and the forces from VASP, so the index and κ with our DFT code's haven't been compared with measurements.", "properties": {"density": {"bar": "met", "least_change_taken_as_resolved": "12%"}, "Young's modulus": {"bar": "missed, with an error in a change of 21% (23% among films), against a bar of 11% and 64% for predicting no change", "least_change_taken_as_resolved": "26%"}, "refractive index": {"bar": "missed, with an error in a change of 4.1% among films, against a bar of 3.5% and 19% for predicting no change", "least_change_taken_as_resolved": "7%"}, "dielectric constant κ": {"bar": "missed, with an error in a change of 37% (45% among films), against a bar of 15% and 90% for predicting no change", "least_change_taken_as_resolved": "57%"}, "Tauc gap": {"bar": "missed, with an error in a change of 23%, against a bar of 9% and 39% for predicting no change", "least_change_taken_as_resolved": "26%"}, "mean bond length": {"bar": "missed, with an error in a change of 2.7% among films, against a bar of 2% and 22% for predicting no change", "least_change_taken_as_resolved": "4%"}, "mean coordination number": {"bar": "missed, with an error in a change of 13% (15% among films), against a bar of 10% and 69% for predicting no change", "least_change_taken_as_resolved": "17%"}}}, "atoms_in_the_cell": {"Bi": 26, "O": 61, "Te": 11}, "density_g_per_cm3": 7.703, "youngs_modulus_gpa": null, "mean_coordination": 5.027, "mean_bond_length_angstrom": 2.22, "formation_energy_ev_per_atom": -1.262, "static_dielectric_constant": 32.258, "refractive_index": 2.339, "tauc_gap_ev": 3.263, "bulk_modulus_gpa": null, "shear_modulus_gpa": null, "electronic_dielectric_constant": 5.095, "hse06_gap_between_levels_at_gamma_ev": 3.505, "failures": [], "structure_from_the_learned_potential": {"cubic_cell_side_angstrom": 11.973, "positions_angstrom": {"Bi": [[4.017, 2.761, 1.589], [11.481, 1.745, 2.83], [5.551, 6.295, 1.58], [1.128, 5.223, 9.525], [5.514, 11.86, 2.89], [1.86, 2.471, 5.513], [10.347, 1.948, 6.631], [8.562, 9.36, 2.52], [5.687, 9.505, 11.885], [8.094, 10.049, 8.735], [6.023, 6.707, 9.319], [2.5, 10.818, 1.388], [10.849, 2.453, 11.586], [8.865, 7.463, 11.549], [9.001, 5.121, 8.278], [8.074, 11.112, 5.382], [4.931, 10.52, 6.539], [2.679, 7.01, 11.804], [9.5, 5.407, 2.912], [10.921, 10.915, 11.636], [4.456, 3.639, 9.922], [3.352, 8.171, 3.802], [7.414, 1.662, 8.836], [6.821, 7.581, 5.456], [7.68, 4.061, 11.856], [0.793, 4.63, 1.898]], "O": [[2.725, 0.448, 5.027], [7.223, 8.429, 9.837], [11.549, 5.188, 4.128], [7.62, 5.814, 10.569], [7.904, 7.671, 3.583], [10.371, 9.602, 9.764], [2.633, 8.54, 5.824], [5.847, 1.937, 2.409], [3.753, 0.51, 1.682], [8.094, 3.531, 2.532], [9.773, 5.673, 6.274], [11.188, 6.605, 1.778], [0.618, 2.471, 0.977], [5.028, 7.363, 11.74], [3.981, 3.422, 4.514], [8.75, 10.897, 11.419], [8.72, 3.025, 7.662], [2.421, 3.466, 8.901], [0.968, 8.133, 9.729], [7.32, 8.427, 0.841], [9.301, 8.68, 7.572], [6.705, 11.163, 1.234], [5.573, 5.852, 4.452], [9.422, 2.566, 4.712], [10.037, 8.948, 1.02], [2.998, 5.752, 5.69], [4.753, 1.696, 8.859], [6.953, 9.672, 6.839], [0.127, 0.985, 5.116], [10.619, 8.844, 3.603], [9.014, 0.176, 6.888], [0.709, 1.392, 7.72], [5.702, 4.418, 0.558], [6.773, 3.378, 9.882], [10.259, 0.636, 0.871], [0.022, 3.961, 6.605], [8.859, 1.475, 10.451], [1.24, 7.57, 3.381], [3.941, 2.38, 11.487], [0.783, 11.785, 2.842], [10.725, 3.987, 1.891], [3.169, 5.963, 10.031], [8.483, 5.86, 1.019], [10.574, 6.766, 9.216], [1.113, 5.344, 11.657], [7.885, 0.652, 3.538], [6.524, 0.413, 10.736], [0.053, 3.215, 9.814], [7.213, 5.995, 7.685], [11.692, 0.74, 10.5], [3.484, 5.843, 1.491], [4.802, 7.162, 7.164], [2.84, 9.859, 10.972], [3.294, 8.911, 8.406], [1.249, 2.881, 3.517], [5.356, 9.02, 4.78], [2.669, 10.201, 3.523], [6.191, 0.016, 5.624], [5.641, 11.038, 8.681], [3.007, 11.565, 8.671], [4.282, 9.566, 1.563]], "Te": [[1.239, 11.304, 4.653], [4.493, 0.069, 9.823], [1.32, 1.772, 9.414], [11.642, 5.667, 5.903], [4.631, 4.736, 5.656], [7.925, 0.548, 0.064], [1.895, 9.848, 9.358], [2.93, 7.298, 7.217], [7.601, 2.485, 4.006], [11.838, 8.326, 2.261], [11.034, 8.398, 8.434]]}}, "structure_relaxed_by_dft": {"cubic_cell_side_angstrom": 11.898, "positions_angstrom": {"Bi": [[3.982, 2.745, 1.656], [11.364, 1.745, 2.816], [5.582, 6.233, 1.6], [1.102, 5.278, 9.451], [5.468, 11.692, 2.932], [1.851, 2.421, 5.514], [10.266, 1.967, 6.553], [8.532, 9.354, 2.52], [5.698, 9.459, 11.813], [8.041, 10.063, 8.722], [6.0, 6.72, 9.281], [2.468, 10.748, 1.367], [10.826, 2.468, 11.472], [8.868, 7.393, 11.511], [8.933, 5.04, 8.287], [8.025, 11.011, 5.393], [4.85, 10.461, 6.536], [2.692, 6.987, 11.767], [9.36, 5.329, 2.945], [10.86, 10.837, 11.538], [4.413, 3.654, 9.923], [3.348, 8.066, 3.764], [7.323, 1.661, 8.736], [6.802, 7.539, 5.472], [7.651, 4.0, 11.775], [0.76, 4.63, 1.917]], "O": [[2.688, 0.368, 4.982], [7.262, 8.407, 9.849], [11.442, 5.162, 4.084], [7.605, 5.792, 10.499], [7.91, 7.634, 3.585], [10.307, 9.572, 9.648], [2.599, 8.468, 5.788], [5.821, 1.887, 2.533], [3.734, 0.502, 1.727], [7.994, 3.454, 2.5], [9.77, 5.6, 6.286], [10.998, 6.596, 1.766], [0.639, 2.471, 0.966], [5.035, 7.298, 11.673], [3.979, 3.397, 4.449], [8.671, 10.845, 11.298], [8.551, 3.031, 7.478], [2.432, 3.521, 8.803], [0.978, 8.034, 9.616], [7.314, 8.367, 0.862], [9.235, 8.739, 7.426], [6.693, 11.071, 1.245], [5.605, 5.77, 4.426], [9.374, 2.528, 4.62], [10.028, 9.008, 1.001], [3.011, 5.731, 5.601], [4.709, 1.69, 8.841], [6.852, 9.587, 6.845], [0.103, 0.961, 5.064], [10.606, 8.838, 3.595], [8.957, 0.192, 6.892], [0.777, 1.384, 7.609], [5.665, 4.339, 0.562], [6.754, 3.433, 9.741], [10.17, 0.647, 0.824], [0.095, 3.909, 6.5], [8.805, 1.495, 10.377], [1.219, 7.429, 3.341], [3.875, 2.345, 11.462], [0.725, 11.667, 2.816], [10.611, 3.939, 1.87], [3.169, 5.945, 9.97], [8.327, 5.803, 1.057], [10.43, 6.783, 9.085], [1.064, 5.358, 11.58], [7.856, 0.58, 3.543], [6.453, 0.491, 10.713], [0.044, 3.222, 9.644], [7.202, 5.992, 7.635], [11.688, 0.753, 10.392], [3.481, 5.762, 1.506], [4.788, 7.053, 7.103], [2.794, 9.754, 10.9], [3.316, 8.83, 8.343], [1.22, 2.888, 3.505], [5.308, 8.971, 4.749], [2.578, 10.075, 3.489], [6.132, 0.032, 5.608], [5.603, 10.964, 8.687], [2.991, 11.478, 8.65], [4.267, 9.497, 1.578]], "Te": [[1.185, 11.189, 4.617], [4.455, 0.081, 9.822], [1.345, 1.814, 9.303], [11.608, 5.622, 5.85], [4.621, 4.684, 5.611], [7.9, 0.571, 0.06], [1.891, 9.752, 9.269], [2.926, 7.226, 7.164], [7.504, 2.411, 3.968], [11.776, 8.257, 2.25], [10.921, 8.394, 8.286]]}}, "notes_on_the_results": {"why_null": "Values of youngs_modulus_gpa, bulk_modulus_gpa and shear_modulus_gpa that aren't known to be sound are left out."}, "run_times": ["r²SCAN response to a field in our DFT code, 8 runs (98 to 101 atoms): 37 to 44 s each on one H100.", "r²SCAN+rVV10 relaxation in our DFT code, 4 runs (98 to 101 atoms): 109 to 477 s each on 8 vCPUs (AMD EPYC, Intel Xeon).", "r²SCAN+rVV10 force constants in our DFT code, along moves proposed by the learned potential PET-MAD-S 1.6, 4 runs (98 to 101 atoms): 187 to 471 s each on 8 vCPUs (AMD EPYC, Intel Xeon)."]}